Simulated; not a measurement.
{"formula": "Y5Mg3", "space_group": "P4/mmm", "property": "electric field gradients and quadrupole couplings", "method": {"name": "r²SCAN", "program": "dft", "known_error": "In our tests on 74 crystals, none a known magnet or with a U, 83 quadrupole couplings lay typically 10% from the measured ones, but small ones can be far off, and in four salts with nearly degenerate d orbitals Fe's Mössbauer splittings were mostly 1.6 to 3 times too large."}, "notes": ["The gradients are for atoms at rest. Vzz is the tensor's principal value of largest size. A coupling is the size of eQVzz/h, for the isotope's tabulated quadrupole moment Q (Stone, IAEA, INDC(NDS)-0833, 2021). A site's number counts its element's sites in the structure's order.", "The gradients are those of the magnetic state, whose order, uneven filling of the orbitals or slight distortion can give a site a gradient or an asymmetry that the structure's symmetry forbids. Where it makes a site's atoms differ, the largest is given. An NQR line leaves out the hyperfine field of that order, which would split it.", "The remaining notes are on the crystal's structure and ground state.", "r²SCAN can give a metal moments that are too large, or that the real one lacks, and can choose the wrong order."], "caution": "Some of these results are doubtful; see the notes after them.", "structure": {"cell": {"a": 3.776, "c": 16.499}, "sites": [["Y", "1a", 0, 0, 0], ["Y", "2g", 0, 0, 0.2373], ["Y", "2h", 0.5, 0.5, 0.3816], ["Mg", "1b", 0, 0, 0.5], ["Mg", "2h", 0.5, 0.5, 0.1171]], "relaxed_in": "r²SCAN", "starting_structure": "a calculated one from the Alexandria database"}, "values": {"sites": {"Y1": {"Vzz_1e21_V_per_m2": 0.51, "asymmetry": 0.0}, "Y2": {"Vzz_1e21_V_per_m2": -0.58, "asymmetry": 0.0}, "Y3": {"Vzz_1e21_V_per_m2": 1.42, "asymmetry": 0.0}, "Mg1": {"Vzz_1e21_V_per_m2": 0.0}, "Mg2": {"Vzz_1e21_V_per_m2": -0.12, "asymmetry": 0.0, "Vzz_axis": "along c", "isotope": "25Mg", "quadrupole_coupling_size_MHz": 0.601, "highest_NQR_line_MHz": 0.18}}}, "ground_state": {"method": "r²SCAN", "program": "dft", "energy_above_hull_meV_per_atom": 9, "magnetic_order": "antiferromagnetic", "kind_of_order_is_decided_in_this_method": false}, "notes_on_the_results": {"notes": ["At Mg2, a coarser mesh of k-points changes the gradient by 8%.", "At Mg1, Vzz is under 0.005 in size, and is counted as zero.", "At Y1, Y2 and Y3, a coarser mesh of k-points may change the gradient by up to a quarter, or by 0.04 × 10²¹ V/m² where it is small.", "The remaining notes are on the crystal's structure and ground state.", "The magnetic order is undecided, since the lowest states are too close to rank with confidence."]}, "run_times": {"this_property": ["r²SCAN single point with electric field gradients, 2 runs (16 atoms, spin-polarised): 68 s (196 k-points) and 79 s (392 k-points) on 16 vCPUs (AMD EPYC)."]}}